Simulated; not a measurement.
{"title": "On fluorinated α-Al₂O₃(0001), with 10.2 F per nm², one Al atom takes 1 NH₂ in exchange for the surface's halide", "sort": "ligand exchange", "process": "A model of a step in thermal atomic layer etching. Materials and reagents are varied systematically, so this pair needn't be a known or workable etch.", "surface": "fluorinated α-Al₂O₃(0001), with 10.2 F per nm². The reacting atom is one of the top Al atoms, chosen for its bonds to F. As prepared it has 2 O and 2 F as neighbours, of which 1 F is terminal. But the starting surface here is a rebuilt form that a search found, 0.97 eV below the prepared one in r²SCAN+rVV10, in which the Al atom has moved 5.5 Å and has 3 F and 3 O as neighbours.", "notation": "Each energy is that of its equation's right side less the left, so it's negative where energy is released. What isn't in square brackets is a gas.", "series": [{"series": "On fluorides and fluorinated surfaces, a metal atom takes 1 NH₂ in exchange for the surface's halide", "what_changes": "the surface", "here": "fluorinated α-Al₂O₃(0001), with 10.2 F per nm²"}, {"series": "On fluorinated α-Al₂O₃(0001), with 10.2 F per nm², one Al atom takes 1 of an anionic ligand in exchange for the surface's halide", "what_changes": "the ligand", "here": "NH₂"}, {"series": "On fluorinated α-Al₂O₃(0001), with 10.2 F per nm², one Al atom takes one NH₂ after another", "what_changes": "their number", "here": 1}], "method": {"slab": "The slab was cut from the bulk crystal, with 4 Al–O₃–Al layers, of which the lowest is held. Some of the top layer's O were each exchanged for two F, at places that were sought with the learned potential PET-MAD and ranked in r²SCAN+rVV10. Its back has the same ending, which is held too. For this record DFT relaxed all but the 42 held atoms of the slab's 154 (Al₅₆O₇₀F₂₈), in a periodic cell of 12.58 by 12.58 Å at 120° (1.37 nm²) that is 30 Å high.", "dft": "Plane-wave PAW DFT in our DFT code, with a cutoff of 570 eV (around which the plane waves fade out), the Γ point alone, Gaussian smearing of 0.02 eV and a dipole correction. Each gas is one molecule in a box, at the same cutoff. Structures were converged on r²SCAN+rVV10's own forces, to 0.03 eV/Å unless a doubt says otherwise, by our optimiser, in which a learned potential only chooses the next point. Each energy is then a single point with a search for lower electronic states, magnetic ones included. The values in HSE06-D3(BJ), rev-vdW-DF2, RPBE and ωB97M-V are such single points on r²SCAN+rVV10's structures, and not those methods' own minima or saddles. RPBE has no dispersion term, so can put a state that dispersion binds, as it does a large adsorbed molecule, far too high.", "search": "Each changed surface was searched with the potential PET-MAD-S 1.6, learned from r²SCAN without spin, with D3(BJ) added, in 432 to 672 relaxations from random starts, short hot dynamics, ligands placed anew and hops of anions. Only forms in which every ligand is whole and bonded to the reacting atom, and no other metal atom has moved by over 1.6 Å, were counted. Those counts include a deeper search, from new starts and with more moves of anions, for the starting surface, the surface with 1 NH₂ on its Al atom and 1 F fewer and the surface without its Al atom and 3 F. The prepared surface stays the start unless DFT puts another form over 0.1 eV lower. A further search began from a form of the state before that DFT had relaxed. The vacancy was also searched without the limit on moves, which found nothing over 0.1 eV below the given form. More starts were then made from these states' forms and their relatives' (with other ligands, or more or fewer, on this slab or a like one), and most were first relaxed and ranked with a second learned potential. Such a start led DFT to the given form of [the starting surface], [the surface with 1 NH₂ on its Al atom and 1 F fewer] and [the surface without its Al atom and 3 F]. This record's counts and times leave out that ranking, and the starts that weren't kept. Molecules' shapes and spins were searched with the learned potential OrbMol-v2. DFT relaxed the lowest one or few of each, and its own lowest is given. A lower form may exist."}, "known_errors": ["This sort missed our check against the temperatures at which chlorosilanes and TiCl₄ begin to etch fluoride powders, which tests only an order. Over 17 cases, the energy of an atom's whole removal from one flat face in r²SCAN+rVV10 put 28 of 38 like pairs (74%) in the measured order, where the mark was 75% and chance gives 50%. Those cases rest on seven slabs, and no other ligand or sort of surface was tested.", "A search with twice the effort and another seed led DFT to a form of one of the changed surfaces over 0.1 eV lower in 11 of 46 repeated cases (by up to 1.33 eV). Those repeats were made without any deeper search. On halides, slabs with 1.5 to 2.1 times the atoms changed 12 cases' energies by 0.076 eV on average (2.1% of their mean size), and by at most 0.22. VASP, on the same structures and where it found the same total moments, changed 26 cases' energies by 0.035 eV on average (1.3% of their mean size), and by at most 0.18. A finer k-mesh changed 24 cases' energies by 0.007 eV on average (0.2% of their mean size), and by at most 0.08.", "With two or more ligands on the atom, one search alone can miss a far lower form. ", "Molecules and crystals passed our check of the changes between like cases, against measured or tabulated enthalpies, which include the vibrations that these energies lack. r²SCAN+rVV10's mean errors, with their shares of the enthalpies' mean size, were 0.17 eV (5%) for 19 sublimations of halides, 0.10 eV (9%) for 13 gaseous dimers and adducts, 0.31 eV (33%) for 9 gas reactions that each exchange two to four F for Cl (half of it from InF₃ alone) and 0.33 eV (35%) for 4 reactions that form gaseous acetylacetonates. In the first two groups its values mostly lie above the enthalpies. On r²SCAN+rVV10's structures the four shares were 4, 8, 50 and 52% in HSE06-D3(BJ); 11, 10, 39 and 46% in rev-vdW-DF2; 43, 42, 41 and 53% in RPBE; 4, 5, 35 and 24% in ωB97M-V.", "Energies are electronic ones, extrapolated to no smearing, with no zero-point, thermal or entropy terms and no spin–orbit coupling. They hold for this slab and coverage, and the slab's size wasn't varied for this case.", "These are differences between minima. No barrier was calculated, nor any decomposition of the ligands, and each gas is the one written molecule, though some would condense or form larger ones."], "values": [{"quantity": "energy to take up the last ligand from its acid", "definition": "[the starting surface] + NH₃ → [the surface with 1 NH₂ on its Al atom and 1 F fewer] + HF", "eV": {"r²SCAN+rVV10": 0.09, "HSE06-D3(BJ)": -0.06, "rev-vdW-DF2": 0.03, "RPBE": 0.13, "ωB97M-V": 0.04}, "agreement": "The 4 methods with dispersion disagree on the sign, and span 0.15 eV. RPBE, without dispersion, has the same sign as r²SCAN+rVV10."}, {"quantity": "energy for the atom to leave with its ligands", "definition": "[the surface with 1 NH₂ on its Al atom and 1 F fewer] → [the surface without its Al atom and 3 F] + AlF₂(NH₂)", "eV": {"r²SCAN+rVV10": 5.23, "HSE06-D3(BJ)": 5.14, "rev-vdW-DF2": 4.68, "RPBE": 3.58, "ωB97M-V": 5.08}, "agreement": "The 4 methods with dispersion agree on the sign, and span 0.55 eV, or 11% of r²SCAN+rVV10's value. RPBE, without dispersion, has the same sign as r²SCAN+rVV10."}, {"quantity": "energy for the atom to leave as its plain halide", "definition": "[the starting surface] → [the surface without its Al atom and 3 F] + AlF₃", "eV": {"r²SCAN+rVV10": 4.46, "HSE06-D3(BJ)": 4.29, "rev-vdW-DF2": 3.89, "RPBE": 2.86, "ωB97M-V": 4.3}, "agreement": "The 4 methods with dispersion agree on the sign, and span 0.57 eV, or 13% of r²SCAN+rVV10's value. RPBE, without dispersion, has the same sign as r²SCAN+rVV10."}, {"quantity": "energy of the whole removal from this site", "definition": "[the starting surface] + NH₃ → [the surface without its Al atom and 3 F] + AlF₂(NH₂) + HF", "eV": {"r²SCAN+rVV10": 5.32, "HSE06-D3(BJ)": 5.08, "rev-vdW-DF2": 4.71, "RPBE": 3.71, "ωB97M-V": 5.12}, "agreement": "The 4 methods with dispersion agree on the sign, and span 0.61 eV, or 11% of r²SCAN+rVV10's value. RPBE, without dispersion, has the same sign as r²SCAN+rVV10."}], "states": {"about": "All of these are r²SCAN+rVV10's, unless a key names another method. An atom's number is its place in the cell, and a bonded neighbour is any atom within about 1.3 times the sum of the covalent radii. A slab's gap and edges are those of the whole thin slab at its k-points, surface states and underside included, so they aren't the material's own. Where a molecule has no bound empty level, its LUMO is a state of its box. The dipole is the whole cell's, and is positive where its positive end is on top. Numbers differ from state to state. Positions are those of the reacting atom, its ligands and their bonded neighbours, or of the atoms around a vacancy, with the vacuum along +z.", "each": [{"state": "the starting surface", "formula": "Al₅₆O₇₀F₂₈", "other_starts_relaxed_by_dft_lie_higher_by_eV": [0.2, 0.27, 0.4, 0.97], "bonded_neighbours_Å": {"Al144": "F136 1.73, F149 1.85, F150 1.91, O127 1.89, O125 1.92, O121 1.93"}, "bonds_that_tie_it_to_the_surface_Å": {"Al144": [1.73, 1.85, 1.89, 1.91, 1.92, 1.93]}, "bader_charges_e": {"Al144": 2.62}, "gap_eV": {"r²SCAN+rVV10": 5.84, "HSE06-D3(BJ)": 6.89}, "band_edges_from_the_vacuum_eV": {"r²SCAN+rVV10": {"highest_filled": -8.89, "lowest_empty": -3.05}, "HSE06-D3(BJ)": {"highest_filled": -9.8, "lowest_empty": -2.9}}, "dipole_e_Å": 0.89, "positions_Å": "O121 10.51 3.51 14.92; O125 9.64 1.13 14.73; O127 12.09 1.51 14.76; F136 9.49 2.67 16.96; Al144 10.77 1.96 16.04; F149 10.54 0.27 16.77; F150 12.40 2.51 16.88"}, {"state": "the surface with 1 NH₂ on its Al atom and 1 F fewer", "formula": "Al₅₆NH₂O₇₀F₂₇", "other_starts_relaxed_by_dft_lie_higher_by_eV": [0.15, 0.38, 0.38, 0.38, 0.38, 1.78, 1.78, 1.79, 2.02], "bonded_neighbours_Å": {"Al144": "F136 1.74, F149 1.88, O127 1.91, O121 1.94, O125 1.94, N154 2.00"}, "bonds_that_tie_it_to_the_surface_Å": {"Al144": [1.74, 1.88, 1.91, 1.94, 1.94]}, "ligands'_bonds_to_metal_atoms_Å": ["NH₂: N154–Al144 2.00, N154–Al145 1.90"], "rise_from_its_starting_place_Å": 0.03, "bader_charges_e": {"Al144": 2.6, "N154": -1.62, "sum over the ligands": -0.78}, "gap_eV": {"r²SCAN+rVV10": 5.98, "HSE06-D3(BJ)": 6.99}, "band_edges_from_the_vacuum_eV": {"r²SCAN+rVV10": {"highest_filled": -8.37, "lowest_empty": -2.39}, "HSE06-D3(BJ)": {"highest_filled": -9.27, "lowest_empty": -2.28}}, "dipole_e_Å": 1.31, "positions_Å": "O121 10.51 3.52 14.94; O125 9.64 1.14 14.73; O127 12.09 1.51 14.76; F136 9.42 2.64 16.94; Al144 10.77 1.97 16.07; Al145 13.45 2.42 15.47; F149 10.51 0.24 16.78; N154 12.43 2.47 17.07; H155 12.40 3.34 17.60; H156 12.67 1.75 17.75"}, {"state": "NH₃", "formula": "NH₃", "bonded_neighbours_Å": {"H1": "N2 1.01"}, "bader_charges_e": {"H1": 0.35, "N2": -1.05}}, {"state": "HF", "formula": "HF", "bonded_neighbours_Å": {"H1": "F2 0.92"}, "bader_charges_e": {"H1": 0.72, "F2": -0.72}}, {"state": "the surface without its Al atom and 3 F", "formula": "Al₅₅O₇₀F₂₅", "other_starts_relaxed_by_dft_lie_higher_by_eV": [0.55, 0.56, 0.66, 0.76, 0.76, 0.93], "bonded_neighbours_Å": {"O125": "Al143 1.69, Al119 1.81, Al106 1.92", "O127": "Al144 1.74, Al113 1.78, Al106 1.87", "O121": "Al141 1.74, Al117 1.78, Al106 1.86", "Al141": "F147 1.64, F134 1.88, O133 1.74, O121 1.74", "Al143": "O125 1.69, O120 1.70, O129 1.71", "F148": "Al144 1.64", "Al119": "O133 1.77, O125 1.81, O88 1.90, O101 1.94, O98 2.00, F136 1.81", "F136": "Al119 1.81, Al110 1.83"}, "gap_eV": {"r²SCAN+rVV10": 5.66, "HSE06-D3(BJ)": 6.65}, "dipole_e_Å": 0.97, "positions_Å": "Al119 8.04 1.61 13.92; O121 10.47 3.60 14.77; O125 9.54 1.13 14.81; O127 12.18 1.55 14.78; F136 6.96 0.37 14.67; Al141 8.96 3.99 15.53; Al143 9.84 -0.53 15.00; F148 13.44 2.67 17.14"}, {"state": "AlF₂(NH₂)", "formula": "AlNH₂F₂", "bonded_neighbours_Å": {"Al1": "F3 1.64, F2 1.64, N4 1.74"}, "bader_charges_e": {"Al1": 2.56, "F2": -0.88, "F3": -0.88, "N4": -1.59}, "homo_lumo_gap_eV": {"r²SCAN+rVV10": 5.66, "HSE06-D3(BJ)": 6.3}, "positions_Å": "Al1 8.09 7.69 7.57; F2 8.96 7.89 6.19; F3 6.99 6.49 7.65; N4 8.34 8.75 8.93; H5 7.85 8.69 9.81; H6 9.00 9.51 8.96"}, {"state": "AlF₃", "formula": "AlF₃", "bonded_neighbours_Å": {"Al1": "F4 1.63, F3 1.63, F2 1.63"}, "bader_charges_e": {"Al1": 2.6, "F4": -0.87}}]}, "run_times": ["r²SCAN+rVV10 relaxation in our DFT code, with the learned potential PET-MAD choosing the steps, 30 runs (150 to 156 atoms): 59 to 509 s each on 16 vCPUs (AMD EPYC, AMD EPYC 9755, Intel Xeon, Intel Xeon 6975P-C).", "r²SCAN+rVV10 single point in our DFT code, with a search for lower electronic states, 29 runs (150 to 156 atoms): 54 to 229 s each on 16 vCPUs (AMD EPYC, AMD EPYC 9755, Intel Xeon, Intel Xeon 6975P-C).", "search for low forms with the learned potential PET-MAD and D3(BJ), 9 runs (150 to 156 atoms): 808 to 7,473 s each on 16 vCPUs (AMD EPYC, Intel Xeon).", "search for low forms with the learned potential PET-MAD and D3(BJ), 2 runs (154 atoms): 2,964 to 3,187 s each on 32 vCPUs (AMD EPYC, Intel Xeon).", "rev-vdW-DF2 single point in our DFT code, with a search for lower electronic states, 4 runs (150 to 156 atoms): 95 to 110 s each on 16 vCPUs (AMD EPYC 9755).", "RPBE single point in our DFT code, with a search for lower electronic states, 4 runs (150 to 156 atoms): 62 to 79 s each on 16 vCPUs (AMD EPYC 9755).", "HSE06-D3(BJ) single point in our DFT code, with a search for lower electronic states, 4 runs (150 to 156 atoms): 13 to 21 s each on one H100.", "ωB97M-V single point in our DFT code, with a search for lower electronic states, 4 runs (150 to 156 atoms): 30 to 36 s each on one H100.", "search for a molecule's low forms with the learned potential OrbMol-v2, 4 runs (2 to 6 atoms): 16 to 21 s each on 8 vCPUs (AMD EPYC, Intel Xeon).", "r²SCAN+rVV10 relaxation of a molecule in our DFT code, with the learned potential OrbMol-v2 choosing the steps, 4 runs (2 to 6 atoms): 12 to 60 s each on 16 vCPUs (AMD EPYC, Intel Xeon).", "r²SCAN+rVV10 single point of a molecule in our DFT code, with a search for lower electronic states, 4 runs (2 to 6 atoms): 29 to 81 s each on 8 vCPUs (AMD EPYC, Intel Xeon).", "rev-vdW-DF2 single point of a molecule in our DFT code, with a search for lower electronic states, 4 runs (2 to 6 atoms): 18 to 119 s each on 8 vCPUs (AMD EPYC, Intel Xeon).", "RPBE single point of a molecule in our DFT code, with a search for lower electronic states, 4 runs (2 to 6 atoms): 9 to 29 s each on 8 vCPUs (AMD EPYC, Intel Xeon).", "HSE06-D3(BJ) single point of a molecule in our DFT code, with a search for lower electronic states, 4 runs (2 to 6 atoms): 19 to 54 s each on 8 vCPUs (AMD EPYC, Intel Xeon).", "ωB97M-V single point of a molecule in our DFT code, with a search for lower electronic states, 4 runs (2 to 6 atoms): 63 to 191 s each on 8 vCPUs (AMD EPYC, Intel Xeon)."]}